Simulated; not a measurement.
{"material": "amorphous SiO₂/largely crystalline HfO₂ with an oxide layer of 75% Ba and 25% Ag", "family": "dipole layers between amorphous silica and largely crystalline hafnia", "design": {"dopant": "Ba", "codopant": "Ag", "share": 25}, "added_cations_1e14_per_cm2": {"Ag": 1.81, "Ba": 5.44}, "method": "Learned potentials made this structure. NEP89 quenched the two films, and PET-MAD relaxed them, and then, with every mass set to 25 u, melted the middle of the stack at 5000 K, held it at 3200 K for 4.5 ps, cooled it to 1400 K in 9 ps and then to 100 K, and relaxed it. r²SCAN at 500 eV (PAW, Γ point, dipole correction) then relaxed it for up to 12 steps, towards 0.12 eV/Å. Atoms tagged 0 stayed where the potentials put them, and those tagged 2 moved as one body. The undoped stacks' and crystalline oxides' values were calculated beforehand in the DFT code, with the same PAW files. A threshold shift is the vacuum step of a blank, which is the same stack with a layer of HfO₂, less this stack's.", "check_against_measurements": "This method missed its check: for six elements, differences between mean shifts were 0.32 V off, where 0.25 was allowed and predicting no change gives 0.44. That supports a large change's direction, and not its size. The other quantities are unchecked. No measured shift was compared for Ag. No measured shift was compared for Ba.", "limits": "There is no silicon channel, gate metal or fixed charge, and the layer was put at the interface by hand. The potentials have no explicit long-range electrostatics. PET-MAD's energies favour large dipoles more than r²SCAN's do, so it probably exaggerates differences between layers. The slab's free faces can set its gap. The melt's height is fixed by an assumed volume for each oxide, which the added thickness mostly repeats.", "note": "This is one small glass. Its step scatters from glass to glass by 0.6 to 1.2 V, depending on the layer, so only the mean of many is a prediction. A state's shares are as the DFT code divides it among the atoms, and another division would give other shares.", "zero_of_the_shifts": "The blank only adds HfO₂ to HfO₂, which should shift nothing, yet its vacuum step lies 0.26 ± 0.05 V from that of the stack with no layer, for an unknown cause. So the zero of these shifts is unsure by about that much, and those from the blank were mostly more negative than the measured ones.", "threshold_shift_of_all_cells_V": {"mean": -1.365, "standard_error": 0.095, "cells": 126, "mean_from_the_stack_with_no_layer": -1.102}, "r2SCAN": {"vacuum_step_hafnia_less_silica_eV": -0.324, "slab_gap_eV": 3.52, "highest_filled_state_shares": {"Si": 0.02, "O": 0.49, "Hf": 0.0, "Ba": 0.01, "Ag": 0.48}, "lowest_empty_state_shares": {"Si": 0.02, "O": 0.51, "Hf": 0.36, "Ba": 0.07, "Ag": 0.03}, "threshold_shift_V": -0.638, "largest_force_left_eV_per_angstrom": 0.116, "dopants": {"Ag": {"effective_coordination_number": 2.31, "oxygen_bond_angstrom": 2.133, "share_of_its_oxygens_on_Si": 1.0, "share_of_its_oxygens_on_Hf": 0.4}, "Ba": {"effective_coordination_number": 5.56, "oxygen_bond_angstrom": 2.698, "share_of_its_oxygens_on_Si": 0.58, "share_of_its_oxygens_on_Hf": 0.54}}, "Si_O_Si_bridges": 41, "oxygens_on_one_Si": 14, "O_O_bonds": 0}, "structure_from_the_learned_potentials": {"cell_angstrom": [10.5, 10.5, 29.0], "elements": "Si O Si O O Si Si O Si O O O O Si O Si O O O O Si O Si O O Si Si Si O O O O Si O O Si O O O Si O O O Si O Si O O O O O O O Si Si O O O O O O O Si Si Si O Si O O Si O O Hf Hf Hf Hf Hf O O O Hf Hf O Hf Hf O O O O O O Hf O O O O O O Hf Hf O Hf O O O O O O Hf O O O Hf O Hf O Hf Hf O O O O O Hf O Hf O O O O O Hf Hf O Hf Hf O O O O O O O O Ba O O O Ag Ba Ag O Ba Ba O Ba Ba O O", "tags": "111100101001000000000101111000010101001010100010101100110001111111110011222122222111221121121212111112121112121222121121221212121221122121112122111111111111111", "positions_angstrom": [[7.831, 5.102, 8.772], [5.144, 1.811, 11.941], [0.253, 10.071, 16.75], [0.226, 8.618, 16.059], [0.617, 8.298, 5.603], [5.634, 7.336, 8.284], [7.515, 4.682, 11.844], [6.863, 6.361, 8.733], [9.4, 0.458, 11.202], [8.092, 10.269, 7.679], [0.619, 5.64, 5.739], [4.822, 7.875, 9.559], [3.835, 1.949, 5.113], [0.667, 4.243, 6.569], [4.625, 6.351, 7.458], [8.202, 0.136, 6.085], [4.425, 3.103, 7.354], [7.179, 9.641, 5.273], [0.771, 4.534, 8.167], [8.822, 2.155, 8.313], [4.677, 1.736, 8.193], [7.814, 4.326, 10.225], [8.435, 2.931, 6.947], [2.416, 9.199, 9.666], [6.804, 6.106, 11.841], [2.704, 7.913, 13.022], [4.026, 1.176, 10.985], [1.352, 7.004, 6.199], [7.817, 1.752, 5.962], [5.42, 7.312, 5.111], [9.778, 3.491, 6.247], [0.225, 0.328, 10.137], [3.579, 0.453, 5.756], [6.658, 3.605, 12.753], [2.006, 3.444, 6.136], [3.858, 8.897, 10.358], [9.753, 10.49, 5.604], [1.272, 7.04, 7.832], [2.731, 8.84, 14.292], [5.799, 8.831, 5.678], [1.349, 8.046, 12.113], [2.869, 7.014, 5.65], [2.627, 1.088, 11.707], [7.788, 0.97, 8.728], [6.238, 1.427, 8.517], [0.658, 9.84, 6.101], [9.262, 5.889, 8.56], [2.009, 0.063, 5.546], [0.813, 6.033, 10.314], [0.725, 9.852, 7.71], [8.065, 0.449, 10.216], [5.557, 1.804, 14.507], [3.978, 0.544, 7.334], [3.627, 3.347, 5.958], [9.477, 6.074, 13.451], [1.41, 9.985, 17.995], [5.976, 8.555, 7.271], [4.214, 4.76, 5.36], [7.401, 4.099, 7.47], [2.968, 6.349, 13.381], [9.212, 9.751, 12.232], [3.879, 2.024, 9.582], [0.274, 7.384, 11.136], [0.368, 6.002, 8.741], [5.316, 2.783, 13.237], [3.833, 8.307, 11.873], [0.863, 9.58, 9.306], [8.909, 4.666, 12.733], [4.566, 9.791, 5.195], [4.319, 6.324, 5.855], [0.491, 0.786, 15.761], [10.444, 8.324, 9.843], [6.919, 4.478, 22.357], [9.506, 2.725, 23.455], [4.256, 9.727, 23.448], [2.188, 4.656, 14.295], [9.508, 9.725, 23.453], [8.36, 0.978, 23.881], [5.51, 6.226, 21.872], [2.788, 6.227, 22.068], [1.672, 4.478, 22.359], [5.505, 6.454, 19.584], [3.768, 2.933, 18.69], [0.085, 2.72, 19.715], [9.506, 6.224, 23.455], [5.55, 4.481, 23.832], [1.101, 6.059, 18.078], [1.439, 4.395, 20.173], [0.3, 7.98, 23.821], [1.405, 8.051, 20.271], [6.577, 2.707, 18.278], [1.673, 7.978, 22.352], [1.495, 1.012, 20.182], [8.358, 4.478, 23.883], [1.336, 2.633, 18.112], [0.299, 4.473, 23.829], [9.529, 7.983, 19.334], [9.455, 10.148, 17.759], [2.411, 4.487, 18.211], [2.757, 1.14, 18.414], [4.228, 0.684, 19.748], [6.922, 7.973, 22.353], [6.242, 9.326, 15.146], [2.785, 2.73, 22.072], [6.768, 0.984, 20.204], [3.919, 0.562, 16.837], [3.932, 5.589, 18.817], [0.261, 2.72, 21.873], [5.329, 2.483, 19.814], [8.04, 6.224, 22.061], [6.714, 8.019, 20.282], [5.507, 2.736, 21.872], [6.923, 0.978, 22.354], [2.785, 9.729, 22.06], [0.101, 9.668, 19.716], [5.549, 0.979, 23.82], [8.044, 1.095, 18.332], [5.596, 9.632, 19.69], [8.359, 7.971, 23.881], [9.13, 2.865, 18.186], [8.035, 2.73, 22.067], [3.109, 7.982, 23.878], [9.467, 0.943, 19.898], [4.256, 2.729, 23.458], [2.595, 4.696, 16.197], [1.67, 0.978, 22.354], [9.35, 4.765, 19.831], [3.109, 0.976, 23.879], [9.531, 6.981, 12.04], [0.258, 9.729, 21.868], [5.55, 7.978, 23.824], [5.898, 0.464, 16.043], [7.771, 4.336, 18.726], [3.109, 4.481, 23.889], [4.258, 6.228, 23.458], [0.182, 6.417, 19.767], [5.508, 9.724, 21.865], [4.556, 8.157, 18.895], [3.999, 3.693, 13.522], [6.416, 4.42, 20.222], [0.265, 6.223, 21.875], [0.416, 5.706, 14.073], [0.299, 0.973, 23.827], [8.032, 9.725, 22.071], [2.675, 0.968, 14.346], [7.733, 1.219, 16.306], [6.531, 10.137, 17.978], [1.243, 3.078, 13.713], [10.237, 9.157, 14.017], [9.285, 2.373, 14.475], [4.868, 5.847, 12.531], [4.696, 10.265, 10.482], [2.776, 7.788, 16.863], [1.048, 2.998, 11.022], [6.896, 6.011, 18.124], [8.091, 7.983, 16.737], [6.983, 8.519, 12.749], [8.455, 6.837, 14.404], [9.569, 1.865, 11.921]]}, "structure_after_r2SCAN": {"cell_angstrom": [10.5, 10.5, 29.0], "elements": "Si O Si O O Si Si O Si O O O O Si O Si O O O O Si O Si O O Si Si Si O O O O Si O O Si O O O Si O O O Si O Si O O O O O O O Si Si O O O O O O O Si Si Si O Si O O Si O O Hf Hf Hf Hf Hf O O O Hf Hf O Hf Hf O O O O O O Hf O O O O O O Hf Hf O Hf O O O O O O Hf O O O Hf O Hf O Hf Hf O O O O O Hf O Hf O O O O O Hf Hf O Hf Hf O O O O O O O O Ba O O O Ag Ba Ag O Ba Ba O Ba Ba O O", "tags": "111100101001000000000101111000010101001010100010101100110001111111110011222122222111221121121212111112121112121222121121221212121221122121112122111111111111111", "positions_angstrom": [[7.843, 5.113, 8.746], [5.182, 1.901, 11.815], [0.307, 10.272, 16.588], [0.264, 8.799, 15.941], [0.617, 8.298, 5.603], [5.634, 7.336, 8.284], [7.568, 4.722, 11.775], [6.863, 6.361, 8.733], [9.438, 0.52, 11.165], [8.092, 10.269, 7.679], [0.619, 5.64, 5.739], [4.822, 7.883, 9.551], [3.835, 1.949, 5.113], [0.667, 4.243, 6.569], [4.625, 6.351, 7.458], [8.202, 0.136, 6.085], [4.425, 3.103, 7.354], [7.179, 9.641, 5.273], [0.771, 4.534, 8.167], [8.822, 2.155, 8.313], [4.677, 1.736, 8.193], [7.856, 4.322, 10.176], [8.435, 2.931, 6.947], [2.446, 9.234, 9.602], [6.86, 6.148, 11.735], [2.727, 8.02, 12.921], [4.06, 1.209, 10.914], [1.352, 7.004, 6.199], [7.817, 1.752, 5.962], [5.42, 7.312, 5.111], [9.778, 3.491, 6.247], [0.253, 0.37, 10.101], [3.579, 0.453, 5.756], [6.731, 3.646, 12.683], [2.006, 3.444, 6.136], [3.892, 8.979, 10.295], [9.753, 10.49, 5.604], [1.272, 7.04, 7.832], [2.721, 8.893, 14.228], [5.799, 8.831, 5.678], [1.374, 8.148, 12.009], [2.869, 7.014, 5.65], [2.673, 1.05, 11.64], [7.788, 0.97, 8.728], [6.238, 1.427, 8.517], [0.658, 9.84, 6.101], [9.265, 5.907, 8.515], [2.009, 0.063, 5.546], [0.8, 6.057, 10.305], [0.725, 9.852, 7.71], [8.081, 0.478, 10.215], [5.499, 1.924, 14.382], [3.978, 0.544, 7.334], [3.627, 3.347, 5.958], [9.496, 6.143, 13.384], [1.467, 10.212, 17.812], [5.976, 8.555, 7.271], [4.214, 4.76, 5.36], [7.401, 4.099, 7.47], [2.989, 6.434, 13.147], [9.255, 9.792, 12.159], [3.842, 2.077, 9.539], [0.284, 7.438, 11.094], [0.366, 6.007, 8.732], [5.34, 2.887, 13.103], [3.877, 8.502, 11.84], [0.884, 9.61, 9.295], [8.969, 4.741, 12.641], [4.566, 9.791, 5.195], [4.319, 6.324, 5.855], [0.554, 0.968, 15.583], [10.452, 8.355, 9.792], [6.978, 4.742, 22.133], [9.566, 2.989, 23.232], [4.315, 9.991, 23.224], [2.247, 4.783, 14.134], [9.568, 9.988, 23.229], [8.419, 1.242, 23.657], [5.569, 6.49, 21.649], [2.847, 6.491, 21.844], [1.732, 4.742, 22.136], [5.563, 6.704, 19.387], [3.829, 3.166, 18.474], [0.124, 2.979, 19.493], [9.565, 6.487, 23.231], [5.609, 4.744, 23.608], [1.141, 6.273, 17.859], [1.499, 4.651, 19.96], [0.359, 8.244, 23.598], [1.462, 8.302, 20.037], [6.633, 2.958, 18.052], [1.732, 8.242, 22.128], [1.549, 1.259, 19.971], [8.417, 4.742, 23.66], [1.386, 2.873, 17.912], [0.358, 4.737, 23.606], [9.582, 8.227, 19.129], [9.506, 10.391, 17.574], [2.473, 4.717, 18.028], [2.812, 1.378, 18.238], [4.287, 0.941, 19.554], [6.981, 8.237, 22.13], [6.3, 9.479, 14.976], [2.844, 2.994, 21.848], [6.826, 1.243, 19.979], [3.966, 0.722, 16.682], [3.985, 5.842, 18.619], [0.32, 2.984, 21.65], [5.396, 2.741, 19.594], [8.099, 6.488, 21.838], [6.771, 8.277, 20.06], [5.566, 3.0, 21.648], [6.982, 1.242, 22.13], [2.844, 9.992, 21.836], [0.151, 9.914, 19.519], [5.608, 1.243, 23.597], [8.098, 1.342, 18.13], [5.635, 9.88, 19.49], [8.418, 8.234, 23.657], [9.182, 3.103, 17.948], [8.094, 2.993, 21.843], [3.168, 8.245, 23.655], [9.52, 1.205, 19.692], [4.315, 2.993, 23.234], [2.676, 4.865, 16.013], [1.729, 1.241, 22.13], [9.403, 4.999, 19.602], [3.168, 1.24, 23.655], [9.531, 7.075, 11.994], [0.317, 9.993, 21.644], [5.609, 8.242, 23.601], [5.937, 0.604, 15.89], [7.82, 4.591, 18.488], [3.168, 4.745, 23.665], [4.317, 6.492, 23.234], [0.233, 6.663, 19.55], [5.568, 9.987, 21.641], [4.604, 8.403, 18.707], [4.052, 3.847, 13.314], [6.489, 4.676, 19.996], [0.324, 6.487, 21.651], [0.452, 5.804, 13.972], [0.358, 1.237, 23.604], [8.091, 9.989, 21.848], [2.723, 1.05, 14.228], [7.757, 1.413, 16.102], [6.603, 10.349, 17.787], [1.338, 3.191, 13.545], [10.249, 9.269, 13.932], [9.364, 2.578, 14.399], [4.886, 5.928, 12.302], [4.753, 10.339, 10.326], [2.825, 7.982, 16.755], [1.135, 3.024, 10.943], [6.936, 6.262, 17.917], [8.138, 8.204, 16.606], [7.022, 8.566, 12.664], [8.458, 6.852, 14.35], [9.627, 1.929, 11.862]]}, "run_times": ["melt and quench of 2 cells with the learned potential PET-MAD, 64 runs (159 atoms): 2,078 to 5,082 s each on 4 vCPUs (AMD EPYC, Intel Xeon).", "r²SCAN relaxation, 126 runs (159 atoms): 127 to 819 s each on 16 vCPUs (AMD EPYC, Intel Xeon).", "HSE06 single point, 4 runs (159 atoms): 568 to 1,014 s each on 16 vCPUs (AMD EPYC, Intel Xeon)."]}